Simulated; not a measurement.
{"formula": "Tl2Ba2CaCu2O8", "space_group": "I4/mmm", "property": "relaxed structure and ground state", "method": {"name": "r²SCAN", "program": "VASP 6.6.1", "in_general": "The crystal is relaxed with density functional theory in VASP, a plane-wave PAW code, using r²SCAN, a meta-GGA functional, with spin. DFT starts from a learned potential's guess (PET-MAD or PET-OMat) where that lies near the starting structure, and from the starting structure too where the guess goes far. A few collinear magnetic orders are tried wherever a moment survives, and the relaxation keeps the starting symmetry unless such an order lowers it. All this is at 0 K, for perfectly ordered crystals, without zero-point energy, spin–orbit coupling, a Hubbard U or long-range dispersion forces. VASP gives the energies, forces and stresses, and our own optimiser moves the atoms and the cell, with the stress corrected for the finite cutoff.", "caveats": ["r²SCAN binds monovalent Cu in oxides too weakly against divalent Cu and the metal, by about 0.1 eV for each Cu atom in our test against measurement. So it makes Cu₂O unstable against CuO and Cu, though the real one is stable.", "The ground state's runs didn't search the filling of the open d or f shell, so a state of lower energy, perhaps with a gap, may have been missed."]}, "notes": ["r²SCAN binds monovalent Cu in oxides too weakly against divalent Cu and the metal, by about 0.1 eV for each Cu atom in our test against measurement. So it makes Cu₂O unstable against CuO and Cu, though the real one is stable."], "structure": {"cell": {"a": 3.849, "c": 29.969}, "sites": [["Tl", "4e", 0, 0, 0.2878], ["Ba", "4e", 0, 0, 0.1164], ["Ca", "2a", 0, 0, 0], ["Cu", "4e", 0, 0, 0.4498], ["O", "4e", 0, 0, 0.2196], ["O", "4e", 0, 0, 0.3544], ["O", "8g", 0, 0.5, 0.0519]], "relaxed_in": "r²SCAN", "starting_structure": "a calculated one from the Materials Project", "before_relaxation": {"space_group": "I4/mmm", "cell": {"a": 3.889, "c": 30.404}, "sites": [["Tl", "4e", 0, 0, 0.2877], ["Ba", "4e", 0, 0, 0.1172], ["Ca", "2a", 0, 0, 0], ["Cu", "4e", 0, 0, 0.4494], ["O", "4e", 0, 0, 0.2193], ["O", "4e", 0, 0, 0.3544], ["O", "8g", 0, 0.5, 0.0521]]}}, "values": {"volume_Å3_per_atom": 14.8, "density_g_per_cm3": 7.32, "formation_energy_eV_per_atom": -1.712, "cohesive_energy_eV_per_atom": 4.41, "band_gap_eV": 0.0, "magnetic_order": "antiferromagnetic", "net_spin_moment_μB_per_formula_unit": 0.0, "largest_atomic_spin_moment_μB": 0.45}, "notes_on_the_results": {"notes": ["Relaxed Tl₂Ba₂CaCu₂O₈: space group I4/mmm, 15 atoms in the primitive cell, 14.80 Å³ per atom, 7.32 g/cm³", "Neighbours: Tl has 6 O (1 at 1.99, 1 at 2.04 and 4 at 2.73 Å, the nearest two 180° apart). Ba has 9 O (4 at 2.73, 4 at 2.86 and 1 at 3.09 Å). Ca has 8 O at 2.47 Å [CaO₈ cube]. Cu has 5 O (4 at 1.92 and 1 at 2.86 Å) [CuO₄ square]. O1 has 5 Tl (1 at 2.04 and 4 at 2.73 Å) and 1 Ba at 3.09 Å. O2 has 1 Tl at 1.99 Å, 1 Cu at 2.86 Å and 4 Ba at 2.86 Å. O3 has 2 Cu at 1.92 Å (177° apart), 2 Ca at 2.47 Å and 2 Ba at 2.73 Å. The shortest Cu–Cu distance is 3.01 Å, Ca–Cu 3.11 Å, Ba–Cu 3.37 Å, Ba–Ca 3.49 Å, Tl–Tl 3.54 Å, Ba–Ba 3.85 Å, Ca–Ca 3.85 Å and Tl–Ba 3.96 Å.", "Formation energy: −1.712 eV per atom, from hcp Tl (space group P6_3/mmc), bcc Ba (space group Im-3m), fcc Ca (space group Fm-3m), fcc Cu (space group Fm-3m) and O₂ molecules.", "Magnetism: antiferromagnetic, with no net moment. Spins are opposed in all of the Cu–Cu pairs at 3.01 Å and in all at 3.85 Å. The pairs that O bridges at over 140° are Cu–O–Cu at 3.85 Å (177°), all opposed. The moments within atomic spheres, whose radii are about 0.4 of each atom's shortest bond and so grow with it, are Cu ±0.45 μB.", "This is the lowest state found from ten collinear starts. On the structure relaxed from parallel spins, rougher runs with fewer k-points give the states these energies in meV per Cu, by the share of Cu–Cu pairs that are opposed: this order (all at 3.01 Å and all at 3.84 Å), −42; none at 3.01 Å and all at 3.84 Å, −39; no moments, 0. With each relaxed and with the full k-points, this state lies 34 meV per Cu below the state without moments.", "Band gap (r²SCAN): none, so it is a metal. The density of states at the Fermi level, averaged over about 0.1 eV, is 0.09 per eV per atom."]}, "run_times": {"this_calculation": ["VASP, r²SCAN single point, 11 runs: from 3.1 min (15 atoms, 25 k-points, spin-polarised, light settings) to 44 min (30 atoms, 50 k-points, spin-polarised, light settings) on 4 vCPUs (AMD EPYC), summing to 2.0 h.", "VASP, r²SCAN single point, 7 runs (30 atoms, spin-polarised): from 14 min (50 k-points, light settings) to 63 min (100 k-points) on 16 vCPUs, summing to 3.4 h.", "The learned potential PET-OMat, finite-difference Hessian to precondition DFT's relaxation, 5 runs: from 8 s (30 atoms) to 13 s (15 atoms) on 4 vCPUs, summing to 53 s.", "VASP, r²SCAN relaxation, 6 runs (spin-polarised): from 7.5 min (15 atoms, 121 k-points, 3 steps) to 72 min (30 atoms, 42 k-points, 3 steps) on 16 vCPUs, summing to 2.6 h.", "VASP, r²SCAN single point with band energies (30 atoms, 100 k-points, bands at 60 k-points, spin-polarised): 31 min on 32 vCPUs (AMD EPYC).", "Together these used 119 vCPU-hours."]}}